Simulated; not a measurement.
{"formula": "CaZnFe(AsO4)2(O2)", "space_group": "P-1", "property": "surface energy and band edges", "of": {"face": "(0 0 1)", "termination": "half a plane of CaO2, with As at 1.48 Å beneath it as cut"}, "method": {"name": "r²SCAN+U (U = 2.5 eV on Fe) on a slab, with HSE06 for the band edges that are marked so", "program": "dft", "known_error": "Magnets with a gap are untested, and on ten faces of other crystals ionisation energies were on average 0.8 eV too low in r²SCAN and 0.4 eV off in HSE06, and up to 1.7 and 1.1 too low. No slab in those tests had a U."}, "notes": ["The slab was started in the crystal's magnetic order, and no other was tried at the face.", "The moments are sizes, for each element's outermost atoms, however deep those lie. Each is within a sphere whose radius is about 0.4 of its atom's shortest bond, so a change in that bond at the face changes the value by that alone.", "The cut leaves half of one plane on each side, and a face that ends in a whole plane can have very different values.", "The cut breaks 11.3 Ca–O (2.27 to 2.61 Å) bonds per nm², for the two new faces together.", "With a U, the d or f electrons at a face may have several states, and no other was sought.", "The slab is bare and stoichiometric. A learned potential (PET-OMat) chose its cut and starting positions, from which r²SCAN+U relaxed it, with its middle held. A reconstruction may have been missed.", "The remaining notes are on the crystal's structure and ground state.", "In our tests on oxides, the gap in r²SCAN with a U missed measured ones by 0.5 eV on average, and was about as often too wide as too narrow.", "r²SCAN+U can choose the wrong magnetic order, or give one to a crystal that really has none."], "caution": "Some of these results are doubtful; see the notes after them.", "values": {"surface_energy_J_per_m2": 0.62, "ionisation_energy_eV": 6.6, "electron_affinity_eV": 5.65, "ionisation_energy_hse06_eV": 7.29, "electron_affinity_hse06_eV": 5.02, "tensile_surface_stress_averaged_over_directions_N_per_m": 0.4, "outer_atoms_move_out_from_slab_middle_A": {"O": {"least": -0.09, "greatest": 0.05}, "Ca": -0.38}, "moment_within_spheres_of_topmost_atoms_μB": {"O": 0.01, "Fe": 3.91}, "their_moment_within_spheres_in_the_crystal_μB": {"O": 0.0, "Fe": 3.95}}, "structure": {"cell": {"a": 5.202, "b": 5.258, "c": 7.41, "alpha": 73.66, "beta": 73.82, "gamma": 76.55}, "sites": [["Ca", "1a", 0, 0, 0], ["Zn", "1g", 0, 0.5, 0.5], ["Fe", "1f", 0.5, 0, 0.5], ["As", "2i", 0.4374, 0.4203, 0.7889], ["O", "2i", 0.0841, 0.0845, 0.4536], ["O", "2i", 0.2214, 0.665, 0.2491], ["O", "2i", 0.277, 0.2735, 1.0037], ["O", "2i", 0.3375, 0.3105, 0.6211], ["O", "2i", 0.3474, 0.7618, 0.7443]], "relaxed_in": "r²SCAN+U (U = 2.5 eV on Fe)", "starting_structure": "a calculated one from the Alexandria database", "slab": {"atoms": 90, "thickness_A": 20.8, "surface_cell": {"a": 5.2, "b": 10.52, "gamma": 103.4}}}, "ground_state": {"method": "r²SCAN+U", "program": "dft", "energy_above_hull_meV_per_atom": 88, "magnetic_order": "antiferromagnetic"}, "notes_on_the_results": {"notes": ["The surface stress isn't converged with thickness: a thinner slab gives 0.6 N/m."]}, "run_times": {"this_property": ["The learned potential PET-OMat, first guess at the structure, which DFT may not use (30 atoms): 10 s on 4 vCPUs (AMD EPYC).", "The learned potential PET-OMat, screening and relaxations of candidate slabs, 6 runs: from 13 s (at most 96 atoms) to 11 min (at most 200 atoms, 4 faces) on 16 vCPUs, summing to 35 min.", "r²SCAN+U single point, 16 runs (spin-polarised): from 20 s (30 atoms, 90 k-points) to 12 min (180 atoms, 12 k-points, cell with vacuum) on 16 vCPUs, summing to 63 min.", "r²SCAN+U single point, 2 runs (spin-polarised, cell with vacuum): 30 min (150 atoms, 44 k-points) and 66 min (180 atoms, 35 k-points) on 32 vCPUs (Intel Xeon).", "r²SCAN+U relaxation in a fixed cell, 6 runs (spin-polarised, cell with vacuum): from 69 s (60 atoms, 15 k-points, 7 steps) to 8.9 min (150 atoms, 10 k-points, 8 steps) on 16 vCPUs, summing to 31 min.", "r²SCAN+U single point with band energies, 5 runs (spin-polarised): from 16 s (30 atoms, 24 k-points, bands at 1 k-point) to 13 min (180 atoms, 12 k-points, bands at 17 k-points, cell with vacuum) on 16 vCPUs, summing to 26 min.", "HSE06 single point with band energies (30 atoms, 24 k-points, bands at 4 k-points, spin-polarised): 60 s on 16 vCPUs (AMD EPYC).", "HSE06 single point, 3 runs (spin-polarised, cell with vacuum): from 7.7 min (60 atoms, 8 k-points) to 45 min (90 atoms, 8 k-points) on 16 vCPUs, summing to 76 min.", "Together these used 113 vCPU-hours.", "These runs were for 4 cuts of its faces together."]}}